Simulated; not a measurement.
{"title": "Diffusion of Ca through Rh, by vacancies", "series": ["Ca in elemental metals, on the host's site", "Guests in Rh, on the host's site"], "method": "Plane-wave PAW DFT in our DFT code, in a neutral periodic cell of the ideal crystal, of fixed size, at 0 K, with no zero-point energy or spin–orbit coupling. The learned potential PET-OMat-S 1.0 proposed starting structures, and gives none of the values. r²SCAN relaxed them with quicker settings: a 2×2×2 k-mesh, a smearing of 0.2 eV, coarser grids, larger cores for a host's late metals, and plane waves that fade out around 390 eV. r²SCAN's energies are single points at those structures, on a 6×6×6 mesh (interpolated from a coarser one) with that cutoff at 450 eV and a search for lower electronic and magnetic states, and are extrapolated from a smearing of 0.1 eV to none. PBEsol, RPBE and optB86b-vdW gave single points on the coarse mesh, with spin only where r²SCAN has moments and with those structures stretched to each one's own lattice, and take r²SCAN's correction for the mesh.", "search": "The potential found 3 forms and tried 24 paths between them. r²SCAN then made 4 relaxations, screened the saddles that could matter by single points, and made 3 climbing-image elastic bands, from bent starts. No saddle's vibrations were calculated. The search allows one vacancy, within 4.9 Å of the guest, and at most one host atom on a wrong site, so it leaves out clusters of vacancies. This is diffusion through the perfect lattice, while in a real film grain boundaries are often much faster.", "definitions": "The migration barrier is the highest saddle of the lowest path found on which the guest can travel without end, over the defect's lowest form. The pair has to travel as a whole, so the vacancy must also get round the guest, or leave it and come back. A binding energy is positive where the two attract. The activation energies are the highest saddle over the lone guest on its site, with and without the cost of making the vacancy, and hold at low temperature while few guests are paired. But where a vacancy costs less than the binding energy, most guests on these sites are paired in equilibrium, so the one with equilibrium vacancies counts from the pair, and equals the migration barrier. Clusters aren't allowed for. A guest that prefers another sort of site has to pay that difference too. A removed host atom joins the host. A relaxation volume is by how much the defect would swell a free crystal, and directions are on the conventional cell's three axes.", "known_errors": "Against measurements, the main method's activation energies were 7% off on average (0.23 eV, and at worst 32% too low, for Pt in Pt) for self-diffusion in 9 metals, and 6% off on average (0.22 eV, and at worst 17% too high, for Al in Zr) for 14 solutes in Ni, W, Ti and Zr. Differences between guests in one host were off by 0.28 eV, which is 74% of their mean size, and 10 of the 11 over 0.3 eV had the right sign. That misses our mark for the differences. The barrier wasn't checked apart from the other terms. In tests, a final mesh 1.6 times as dense moved 9 barriers by 0.01 eV on average (0.4% of their size, and 0.03 eV at most), and 21 vacancies' formation energies by 0.03 eV on average (1.4% of their size, and 0.13 eV at most). Cells of twice the size moved 14 barriers by 0.09 eV on average (3.0% of their size, and 0.39 eV at most), and 12 vacancies' formation energies by 0.07 eV on average (2.3% of their size, and 0.29 eV at most). VASP in our DFT code's place moved 7 barriers by 0.01 eV on average (0.3% of their size, and 0.02 eV at most), and 4 vacancies' formation energies by 0.01 eV on average (0.3% of their size, and 0.02 eV at most). The search can miss a lower path or form. Of 53 routes that a test searched again, twice as hard and with other potentials, 4 ended with a saddle or a resting form over 0.1 eV lower, and 2 with one that much higher, by up to 23% of the barrier. Binding energies are less sure in proportion. The denser mesh moved 7 of them by 0.03 eV on average (9% of their size, and 0.06 eV at most), and the larger cells moved 10 by 0.04 eV (10%, and 0.14 eV at most).", "host": {"name": "Rh", "structure": "face-centred cubic", "space_group": "Fm-3m (225)", "r²SCAN lattice constants, Å": [3.801, 3.801, 3.801], "r²SCAN bulk modulus, GPa": 280, "supercell": "108 sites, at least 11.4 Å from their images"}, "values": {"migration barrier, eV": {"r²SCAN": 1.8, "PBEsol": 1.99, "RPBE": 1.67, "optB86b-vdW": 1.82}, "vacancy's formation energy, eV": {"r²SCAN": 1.84, "PBEsol": 2.17, "RPBE": 1.76, "optB86b-vdW": 2.04}, "activation energy with equilibrium vacancies, eV": {"r²SCAN": 3.17, "PBEsol": 3.63, "RPBE": 2.91, "optB86b-vdW": 3.38}, "binding energy of the lowest pair, eV": {"r²SCAN": 0.47, "PBEsol": 0.53, "RPBE": 0.51, "optB86b-vdW": 0.48}, "activation energy at a fixed concentration of vacancies, eV": {"r²SCAN": 1.33, "PBEsol": 1.47, "RPBE": 1.15, "optB86b-vdW": 1.33}, "r²SCAN binding energy of a pair 4.66 Å apart, partly with the quicker settings, eV": 0.01, "the path's highest hop that moves the guest": {"in which": "the guest moves 1.96 Å", "its top over the lowest pair, eV": {"r²SCAN": 0.33, "PBEsol": 0.31, "RPBE": 0.28, "optB86b-vdW": 0.33}}, "directions": "That barrier is for travel in all three dimensions.", "agreement": "r²SCAN, PBEsol, RPBE and optB86b-vdW put the migration barrier from 1.67 to 1.99 eV, a spread of 18% of r²SCAN's value."}, "rates": {"about": "Each is log₁₀ of a rate in s⁻¹, as ν exp(−E/kT) with that functional's energy. ν is 3.5 THz, the frequency in a sine-shaped well of the limiting hop's r²SCAN height, length and mass. That leaves out the entropy and the number of equivalent hops, which can add two or more decades, and an error of 0.1 eV is 0.75 decades at 400 °C.", "one pair's passages over the highest saddle": {"100 °C": {"r²SCAN": -11.8, "PBEsol": -14.3, "RPBE": -10.0, "optB86b-vdW": -12.0}, "400 °C": {"r²SCAN": -0.9, "PBEsol": -2.4, "RPBE": 0.1, "optB86b-vdW": -1.0}, "800 °C": {"r²SCAN": 4.1, "PBEsol": 3.2, "RPBE": 4.7, "optB86b-vdW": 4.0}}, "one guest atom's, with equilibrium vacancies": {"100 °C": {"r²SCAN": -30.3, "PBEsol": -36.5, "RPBE": -26.8, "optB86b-vdW": -33.1}, "400 °C": {"r²SCAN": -11.2, "PBEsol": -14.7, "RPBE": -9.2, "optB86b-vdW": -12.7}, "800 °C": {"r²SCAN": -2.4, "PBEsol": -4.5, "RPBE": -1.1, "optB86b-vdW": -3.3}}}, "the lowest form, in r²SCAN": {"form": "The guest is on a site of Rh, 0.36 Å from its centre. Empty site: Rh (2.3 Å from the guest).", "guest's nearest atoms' distances, Å": {"Rh": [2.66, 2.66, 2.66, 2.66, 2.77, 2.77, 2.9, 2.9, 2.9, 2.9, 3.04]}, "guest's Bader charge, e": 1.24, "guest's Bader volume, Å³": 10.7, "guest's moment, μB": 0.0, "relaxation volume, Å³": 3.1, "atoms around the guest (x y z from it, Å)": "Rh 0.27 -1.72 2.02; Rh -1.72 0.27 -2.02; Rh 0.27 -1.72 -2.02; Rh -1.72 0.27 2.02; Rh -1.69 2.20 0.00; Rh 2.20 -1.69 0.00; Rh 0.25 2.17 -1.91; Rh 2.17 0.25 -1.91; Rh 0.25 2.17 1.91; Rh 2.17 0.25 1.91; Rh 2.15 2.15 0.00; Rh 0.23 -3.48 0.00; Rh -3.48 0.23 0.00"}, "the highest saddle, in r²SCAN": {"on a hop in which": "an atom of Rh moves 2.55 Å", "that atom's nearest atoms' distances, Å": {"Rh": [2.45, 2.47, 2.48, 2.48, 2.89, 2.92, 2.93, 2.96]}, "guest's nearest atoms' distances, Å": {"Rh": [2.66, 2.66, 2.67, 2.69, 2.77, 2.78, 2.87, 2.88, 2.88, 2.89, 2.98, 3.21]}, "guest's Bader charge, e": 1.23, "guest's Bader volume, Å³": 10.5, "guest's moment, μB": 0.0, "relaxation volume, Å³": 5.8, "atoms around the guest (x y z from it, Å)": "Rh 2.00 -1.74 0.24; Rh -2.00 0.17 -1.76; Rh 2.01 0.23 -1.75; Rh -2.04 -1.72 0.37; Rh -0.01 2.17 -1.73; Rh 0.00 -1.71 2.19; Rh 1.91 0.22 2.14; Rh 1.91 2.14 0.21; Rh -1.93 2.13 0.20; Rh -1.93 0.23 2.14; Rh -0.01 2.12 2.10; Rh -0.97 -2.56 -1.68"}, "path": {"about": "Energies here are r²SCAN's with the quicker settings, over form A, which is the lowest with the final ones. These hops can be repeated without end, and each round advances the guest by 1.34 Å along [1 0 1] on average.", "forms": {"A": {"energy, eV": 0.0, "form": "The guest is on a site of Rh, 0.36 Å from its centre. Empty site: Rh (2.3 Å from the guest)."}, "B": {"energy, eV": 0.46, "form": "The guest is on a site of Rh, 0.02 Å from its centre. Empty site: Rh (4.6 Å from the guest)."}}, "hops": [{"from": "A", "to": "B", "in which": "an atom of Rh moves 2.55 Å", "top, eV": 1.68}, {"from": "B", "to": "A", "in which": "an atom of Rh moves 2.55 Å", "top, eV": 1.68}, {"from": "A", "to": "A", "in which": "the guest moves 1.96 Å", "top, eV": 0.34}]}, "run_times": ["r²SCAN relaxation of the perfect supercell, in our DFT code (108 atoms): 53 s on 16 vCPUs (AMD EPYC).", "r²SCAN single points at the full cutoff, on the fine mesh with a search for lower electronic states, and on the coarse mesh, in our DFT code, 2 runs (107 to 108 atoms): 690 to 825 s each on 16 vCPUs (AMD EPYC).", "single points in PBEsol, RPBE, optB86b-vdW, in our DFT code, 2 runs (107 to 108 atoms): 174 to 183 s each on 8 vCPUs (AMD EPYC).", "relaxations of a reference crystal or molecule in each functional, in our DFT code, 4 runs (1 to 4 atoms): 6 to 19 s each on 8 vCPUs (AMD EPYC, Intel Xeon 6975P-C).", "a search for forms and paths with the learned potential PET-OMat-S 1.0, which only proposes structures (107 atoms): 149 s on 8 vCPUs (Intel Xeon).", "a stretch of the search for the lowest path, which is many r²SCAN relaxations and elastic bands, in our DFT code (107 atoms): 45 s on one H100.", "r²SCAN single points at the full cutoff, on the fine mesh with a search for lower electronic states, and on the coarse mesh, in our DFT code, 4 runs (107 to 108 atoms): 36 to 46 s each on one H100.", "single points in PBEsol, RPBE, optB86b-vdW, in our DFT code, 2 runs (107 to 108 atoms): 12 to 23 s each on one H100.", "a search for single sites' forms with the learned potential PET-OMat-S 1.0, which only proposes structures, 2 runs (107 to 108 atoms): 33 to 76 s each on 4 vCPUs (Intel Xeon).", "r²SCAN relaxations of one site, in our DFT code, 2 runs (107 to 108 atoms): 56 to 85 s each on 8 vCPUs (AMD EPYC, AMD EPYC 9755)."]}